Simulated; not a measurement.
{"formula": "CaPdCd", "space_group": "Pnma", "property": "phonon-limited electrical resistivity", "method": {"name": "Harmonic phonons and their coupling to the electrons by linear response in r²SCAN, without spin–orbit coupling, and then the Boltzmann equation, whose result our own script scales to the converged plasma energy", "program": "dft", "known_error": "In our tests it gave 0.35 to 1.6 times the measured resistivities of 37 compounds, and typically 0.85 times."}, "notes": ["The mesh of phonons stands for a supercell 11 Å wide. The electrons' smearing of 0.4 eV, with which the phonons were calculated, can hide a weak charge-density wave. For the sums over the Fermi surface, the phonons and their coupling were interpolated onto a much denser mesh.", "The resistivity that is given without an axis is the inverse of the conductivity's mean over directions, the mean free path is a mean too, and the plasma energy a root mean square.", "In our tests on 20 superconductors, λ in r²SCAN was typically 1.5 times the value inferred from experiment."], "caution": "Some of these results are doubtful; see the notes after them.", "values": {"resistivity_300K_microohm_cm": 11, "resistivity_by_axis_300K_microohm_cm": {"a": 12, "b": 9.4, "c": 11}, "resistivity_rise_300K_percent_per_K": 0.35, "resistivity_77K_microohm_cm": 2.1, "resistivity_of_8nm_wire_along_best_of_three_axes_300K_microohm_cm": 22, "current_weighted_mean_free_path_300K_nm": 15, "drude_lifetime_300K_fs": 20, "electronic_thermal_conductivity_by_wiedemann_franz_300K_W_per_m_K": 68, "plasma_energy_eV": 4.8, "plasma_energy_by_axis_eV": {"a": 4.6, "b": 5.0, "c": 4.7}, "root_mean_square_fermi_speed_1e6_m_per_s": 0.69, "states_of_both_spins_at_fermi_level_per_eV_per_atom": 0.41, "electron_phonon_coupling_lambda": 0.21, "transport_electron_phonon_coupling": 0.21, "phonon_energy_below_which_half_of_the_transport_coupling_lies_meV": 11, "phonon_energy_below_which_half_of_the_resistivity_at_77K_lies_meV": 9.2}, "structure": {"cell": {"a": 7.307, "b": 4.294, "c": 8.534}, "sites": [["Ca", "4c", 0.0336, 0.25, 0.1792], ["Pd", "4c", 0.2624, 0.25, 0.8716], ["Cd", "4c", 0.1426, 0.25, 0.5631]], "relaxed_in": "r²SCAN", "starting_structure": "a calculated one from the Materials Project"}, "ground_state": {"method": "r²SCAN", "program": "dft", "energy_above_hull_meV_per_atom": 0, "magnetic_order": "none"}, "notes_on_the_results": {"notes": ["In μΩ cm, the resistivity is 1207 times the transport coupling, λ_tr, over the square of the plasma energy in eV, times 0.98 for how fully 300 K excites the phonons, and times 1.00 for the rest: the current favours the states that scatter least, and the bands change within kT of the Fermi level. The rise with temperature and the value at 77 K are by Ziman's formula, which at 77 K lay 10 to 80% above the full Boltzmann equation in our tests.", "The wire is a square one along b, the best of three directions at right angles, whose walls scatter every electron diffusely. Wires in other directions may differ: in our two tests on cubic metals, they gave up to 7% more in NiAl, and about twice as much in ReO₃.", "The mean free path isn't scaled to the converged plasma energy, and its convergence with the mesh for the Fermi surface wasn't checked. With an eighth of the points on the mesh for the Fermi surface, the resistivity comes out within 1%, and the wire's differs by under 1%. The full mesh's density of states is within 3% of the converged one. The phonons' own mesh wasn't refined. At q = (0, 0, 0.5), q = (0, 0.5, 0.5), q = (0.5, 0, 0), q = (0.5, 0, 0.5), q = (0.5, 0.5, 0) and q = (0.5, 0.5, 0.5) in the reciprocal axes of the cell that is given, where a distortion would double the primitive cell, the phonons are merely interpolated, so an instability there could be missed."]}, "run_times": {"this_property": ["r²SCAN single point, 2 runs (12 atoms): 15 s (32 k-points) and 41 s (320 k-points) on 4 vCPUs (Intel Xeon).", "r²SCAN relaxation (12 atoms, 144 k-points, 4 steps): 11 s on 16 vCPUs (Intel Xeon).", "r²SCAN DFPT electron–phonon coupling with its ground state, Boltzmann resistivity and Eliashberg equations (12 atoms, 108 k-points, 4-point q-mesh, 2,048-point fine k- and q-mesh): 2.0 h on 60 vCPUs (Intel Xeon).", "Together these used 121 vCPU-hours."]}}